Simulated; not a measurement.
{"series": "Adatoms at a B step (with a triangular microfacet) of Ni(111)", "what_changes": "the adatom", "about": "These values are gathered from the members' own records, and the series may have further members that aren't given here. A pair of members is compared in the methods that have both. The methods disagree on it if two put it in opposite orders, each by more than any stated margin, and it's otherwise too close to tell if one is within that margin. Signs are counted likewise. A percentage is null where the mean size is within the margin. Agreement between methods doesn't show that they're right.", "quantities": [{"quantity": "barrier for hopping along the step's foot, in eV", "methods_and_checks": ["Plane-wave PAW in the DFT code. Sites and paths were searched on a learned potential that was corrected to each member's first method, and were converged in every semilocal one, while any hybrid's values are single points. The steps lie only four to six rows apart, and wider terraces weren't tried. That, the slab's thinness and its k-mesh can each move a small value by a large part of itself. A barrier for hopping is the highest saddle on the lowest route that was found from the adatom's lowest site to a copy of it, less that site's energy. Against 5 measured barriers along steps, r²SCAN+rVV10's median error is 35% (0.27 eV), and against 10 measured Ehrlich–Schwoebel barriers it is 0.15 eV (120% of their mean size), with 0.68 eV the worst. PBEsol's are 39% and 136%, and RPBE's 30% and 98%. Always guessing the median measured value would err by 18% and 0.05 eV (44%), so both miss our marks. It was noticed afterwards that one measured descent probably counts from a trap at the step's brink. Counted so, r²SCAN+rVV10's median error falls to 0.10 eV (85%), which still misses. Real steps have kinks, at which descent can be easier."], "members": [{"member": "Mg", "RPBE": 0.159, "r²SCAN+rVV10": 0.161}, {"member": "Al", "RPBE": 0.263, "r²SCAN+rVV10": 0.269}, {"member": "Ti", "RPBE": 0.132, "r²SCAN+rVV10": 0.134}, {"member": "Cr", "RPBE": 0.223, "r²SCAN+rVV10": 0.21}, {"member": "Mn", "RPBE": 0.188, "r²SCAN+rVV10": 0.178}, {"member": "Fe", "RPBE": 0.335, "r²SCAN+rVV10": 0.386}, {"member": "Co", "note": "Its own record lists a doubt, and the adatom is only metastable on the surface.", "RPBE": 0.326}, {"member": "Ni", "RPBE": 0.362, "r²SCAN+rVV10": 0.413}, {"member": "Cu", "RPBE": 0.319, "r²SCAN+rVV10": 0.369}, {"member": "Zn", "RPBE": 0.243, "r²SCAN+rVV10": 0.288}, {"member": "Zr", "RPBE": 0.172, "r²SCAN+rVV10": 0.147}, {"member": "Nb", "note": "Its own record lists a doubt, and the adatom is only metastable on the surface.", "RPBE": 0.293, "r²SCAN+rVV10": 0.289}, {"member": "Ru", "note": "Its own record lists a doubt, and the adatom is only metastable on the surface.", "RPBE": 0.44, "r²SCAN+rVV10": 0.486}, {"member": "Rh", "note": "Its own record lists a doubt, and the adatom is only metastable on the surface.", "RPBE": 0.425, "r²SCAN+rVV10": 0.484}, {"member": "Pd", "RPBE": 0.378, "r²SCAN+rVV10": 0.519}, {"member": "Ag", "RPBE": 0.255, "r²SCAN+rVV10": 0.315}, {"member": "In", "RPBE": 0.182, "r²SCAN+rVV10": 0.236}, {"member": "Sn", "RPBE": 0.275, "r²SCAN+rVV10": 0.33}, {"member": "Sb", "RPBE": 0.427, "r²SCAN+rVV10": 0.478}, {"member": "Hf", "note": "Its own record lists a doubt, and the adatom is only metastable on the surface.", "RPBE": 0.225, "r²SCAN+rVV10": 0.203}, {"member": "Ta", "note": "Its own record lists a doubt, and the adatom is only metastable on the surface.", "RPBE": 0.351, "r²SCAN+rVV10": 0.351}, {"member": "Ir", "note": "Its own record lists a doubt, and the adatom is only metastable on the surface.", "RPBE": 0.589, "r²SCAN+rVV10": 0.66}, {"member": "Pt", "note": "Its own record lists a doubt, and the adatom is only metastable on the surface.", "RPBE": 0.552, "r²SCAN+rVV10": 0.694}, {"member": "Au", "RPBE": 0.376, "r²SCAN+rVV10": 0.495}, {"member": "Bi", "RPBE": 0.355, "r²SCAN+rVV10": 0.405}], "agreement": {"margin": 0.02, "r²SCAN+rVV10 against RPBE": {"on_each_member's_sign": {"agree": 24, "disagree": 0}, "on_each_pair's_order": {"agree": 236, "disagree": 7, "too_close_to_tell": 33}, "mean_difference": 0.0409, "mean_absolute_difference_as_percent_of_the_mean_size": 15.0, "mean_absolute_difference_in_changes_between_members_as_percent_of_their_mean_size": 37.9}}}, {"quantity": "Ehrlich–Schwoebel barrier, by a hop, in eV", "methods_and_checks": ["Plane-wave PAW in the DFT code. Sites and paths were searched on a learned potential that was corrected to each member's first method, and were converged in every semilocal one, while any hybrid's values are single points. The steps lie only four to six rows apart, and wider terraces weren't tried. That, the slab's thinness and its k-mesh can each move a small value by a large part of itself. An Ehrlich–Schwoebel barrier is the descent's saddle less that of the terrace's hop. Against 5 measured barriers along steps, r²SCAN+rVV10's median error is 35% (0.27 eV), and against 10 measured Ehrlich–Schwoebel barriers it is 0.15 eV (120% of their mean size), with 0.68 eV the worst. PBEsol's are 39% and 136%, and RPBE's 30% and 98%. Always guessing the median measured value would err by 18% and 0.05 eV (44%), so both miss our marks. It was noticed afterwards that one measured descent probably counts from a trap at the step's brink. Counted so, r²SCAN+rVV10's median error falls to 0.10 eV (85%), which still misses. Real steps have kinks, at which descent can be easier."], "members": [{"member": "Mg", "RPBE": 0.516, "r²SCAN+rVV10": 0.529}, {"member": "Al", "RPBE": 0.444, "r²SCAN+rVV10": 0.43}, {"member": "Ti", "RPBE": 0.877, "r²SCAN+rVV10": 0.942}, {"member": "Cr", "RPBE": 0.567, "r²SCAN+rVV10": 0.612}, {"member": "Mn", "RPBE": 0.605, "r²SCAN+rVV10": 0.611}, {"member": "Fe", "RPBE": 0.669, "r²SCAN+rVV10": 0.738}, {"member": "Co", "note": "Its own record lists a doubt, and the adatom is only metastable on the surface.", "RPBE": 0.524, "r²SCAN+rVV10": 0.663}, {"member": "Ni", "RPBE": 0.535, "r²SCAN+rVV10": 0.589}, {"member": "Cu", "RPBE": 0.444, "r²SCAN+rVV10": 0.569}, {"member": "Zn", "RPBE": 0.213, "r²SCAN+rVV10": 0.272}, {"member": "Zr", "RPBE": 1.029, "r²SCAN+rVV10": 1.064}, {"member": "Nb", "note": "Its own record lists a doubt, and the adatom is only metastable on the surface.", "RPBE": 1.11, "r²SCAN+rVV10": 1.052}, {"member": "Ru", "note": "Its own record lists a doubt, and the adatom is only metastable on the surface.", "RPBE": 0.704, "r²SCAN+rVV10": 0.814}, {"member": "Rh", "note": "Its own record lists a doubt, and the adatom is only metastable on the surface.", "RPBE": 0.598, "r²SCAN+rVV10": 0.661}, {"member": "Pd", "RPBE": 0.539, "r²SCAN+rVV10": 0.719}, {"member": "Ag", "RPBE": 0.363, "r²SCAN+rVV10": 0.505}, {"member": "In", "RPBE": 0.284, "r²SCAN+rVV10": 0.303}, {"member": "Sn", "RPBE": 0.496, "r²SCAN+rVV10": 0.501}, {"member": "Sb", "RPBE": 0.571, "r²SCAN+rVV10": 0.618}, {"member": "Hf", "note": "Its own record lists a doubt, and the adatom is only metastable on the surface.", "RPBE": 1.088, "r²SCAN+rVV10": 1.105}, {"member": "Ta", "note": "Its own record lists a doubt, and the adatom is only metastable on the surface.", "RPBE": 1.265, "r²SCAN+rVV10": 1.251}, {"member": "Ir", "note": "Its own record lists a doubt, and the adatom is only metastable on the surface.", "RPBE": 0.675, "r²SCAN+rVV10": 0.686}, {"member": "Pt", "note": "Its own record lists a doubt, and the adatom is only metastable on the surface.", "RPBE": 0.499, "r²SCAN+rVV10": 0.638}, {"member": "Au", "RPBE": 0.209, "r²SCAN+rVV10": 0.351}, {"member": "Bi", "RPBE": 0.541, "r²SCAN+rVV10": 0.598}], "agreement": {"margin": 0.02, "r²SCAN+rVV10 against RPBE": {"on_each_member's_sign": {"agree": 25, "disagree": 0}, "on_each_pair's_order": {"agree": 256, "disagree": 17, "too_close_to_tell": 27}, "mean_difference": 0.0582, "mean_absolute_difference_as_percent_of_the_mean_size": 10.6, "mean_absolute_difference_in_changes_between_members_as_percent_of_their_mean_size": 23.3}}}, {"quantity": "Ehrlich–Schwoebel barrier, by exchange, in eV", "methods_and_checks": ["Plane-wave PAW in the DFT code. Sites and paths were searched on a learned potential that was corrected to each member's first method, and were converged in every semilocal one, while any hybrid's values are single points. The steps lie only four to six rows apart, and wider terraces weren't tried. That, the slab's thinness and its k-mesh can each move a small value by a large part of itself. An Ehrlich–Schwoebel barrier is the descent's saddle less that of the terrace's hop. Against 5 measured barriers along steps, r²SCAN+rVV10's median error is 35% (0.27 eV), and against 10 measured Ehrlich–Schwoebel barriers it is 0.15 eV (120% of their mean size), with 0.68 eV the worst. PBEsol's are 39% and 136%, and RPBE's 30% and 98%. Always guessing the median measured value would err by 18% and 0.05 eV (44%), so both miss our marks. It was noticed afterwards that one measured descent probably counts from a trap at the step's brink. Counted so, r²SCAN+rVV10's median error falls to 0.10 eV (85%), which still misses. Real steps have kinks, at which descent can be easier."], "members": [{"member": "Mg", "RPBE": 0.501, "r²SCAN+rVV10": 0.611}, {"member": "Al", "RPBE": 0.161, "r²SCAN+rVV10": 0.226}, {"member": "Ti", "RPBE": 0.117, "r²SCAN+rVV10": 0.227}, {"member": "Cr", "RPBE": 0.369, "r²SCAN+rVV10": 0.554}, {"member": "Mn", "RPBE": 0.34, "r²SCAN+rVV10": 0.392}, {"member": "Fe", "RPBE": 0.157, "r²SCAN+rVV10": 0.251}, {"member": "Co", "note": "Its own record lists a doubt, and the adatom is only metastable on the surface.", "RPBE": 0.068, "r²SCAN+rVV10": 0.236}, {"member": "Ni", "RPBE": 0.155, "r²SCAN+rVV10": 0.21}, {"member": "Cu", "RPBE": 0.344, "r²SCAN+rVV10": 0.366}, {"member": "Zn", "RPBE": 0.369, "r²SCAN+rVV10": 0.392}, {"member": "Zr", "RPBE": 0.162, "r²SCAN+rVV10": 0.272}, {"member": "Nb", "note": "Its own record lists a doubt, and the adatom is only metastable on the surface.", "RPBE": -0.003, "r²SCAN+rVV10": 0.04}, {"member": "Ru", "note": "Its own record lists a doubt, and the adatom is only metastable on the surface.", "RPBE": 0.075, "r²SCAN+rVV10": 0.092}, {"member": "Rh", "note": "Its own record lists a doubt, and the adatom is only metastable on the surface.", "RPBE": -0.046, "r²SCAN+rVV10": -0.055}, {"member": "Pd", "RPBE": 0.199, "r²SCAN+rVV10": 0.166}, {"member": "Ag", "RPBE": 0.583, "r²SCAN+rVV10": 0.568}, {"member": "In", "RPBE": 0.482, "r²SCAN+rVV10": 0.451}, {"member": "Sn", "RPBE": 0.305, "r²SCAN+rVV10": 0.303}, {"member": "Sb", "RPBE": 0.108, "r²SCAN+rVV10": 0.173}, {"member": "Hf", "note": "Its own record lists a doubt, and the adatom is only metastable on the surface.", "RPBE": 0.129, "r²SCAN+rVV10": 0.198}, {"member": "Ta", "note": "Its own record lists a doubt, and the adatom is only metastable on the surface.", "r²SCAN+rVV10": 0.042}, {"member": "Pt", "note": "Its own record lists a doubt, and the adatom is only metastable on the surface.", "RPBE": -0.03, "r²SCAN+rVV10": -0.099}, {"member": "Au", "RPBE": 0.282, "r²SCAN+rVV10": 0.312}, {"member": "Bi", "RPBE": 0.188, "r²SCAN+rVV10": 0.268}], "agreement": {"margin": 0.02, "RPBE against r²SCAN+rVV10": {"on_each_member's_sign": {"agree": 22, "disagree": 0, "too_close_to_tell": 1}, "on_each_pair's_order": {"agree": 215, "disagree": 12, "too_close_to_tell": 26}, "mean_difference": -0.0495, "mean_absolute_difference_as_percent_of_the_mean_size": 22.5, "mean_absolute_difference_in_changes_between_members_as_percent_of_their_mean_size": 35.3}}}, {"quantity": "energy at the step's foot, from the terrace, in eV", "methods_and_checks": ["Plane-wave PAW in the DFT code. Sites and paths were searched on a learned potential that was corrected to each member's first method, and were converged in every semilocal one, while any hybrid's values are single points. The steps lie only four to six rows apart, and wider terraces weren't tried. That, the slab's thinness and its k-mesh can each move a small value by a large part of itself. It is negative where the step's foot binds the adatom more strongly than the terrace does. It wasn't checked against measurements."], "members": [{"member": "Mg", "RPBE": -0.506, "r²SCAN+rVV10": -0.604}, {"member": "Al", "RPBE": -0.75, "r²SCAN+rVV10": -0.928}, {"member": "Ti", "RPBE": -0.707, "r²SCAN+rVV10": -0.833}, {"member": "Cr", "RPBE": -0.579, "r²SCAN+rVV10": -0.635}, {"member": "Mn", "RPBE": -0.572, "r²SCAN+rVV10": -0.745}, {"member": "Fe", "RPBE": -0.682, "r²SCAN+rVV10": -0.819}, {"member": "Co", "note": "Its own record lists a doubt, and the adatom is only metastable on the surface.", "RPBE": -0.726, "r²SCAN+rVV10": -0.826}, {"member": "Ni", "RPBE": -0.656, "r²SCAN+rVV10": -0.862}, {"member": "Cu", "RPBE": -0.517, "r²SCAN+rVV10": -0.701}, {"member": "Zn", "RPBE": -0.459, "r²SCAN+rVV10": -0.668}, {"member": "Zr", "RPBE": -0.813, "r²SCAN+rVV10": -0.954}, {"member": "Nb", "note": "Its own record lists a doubt, and the adatom is only metastable on the surface.", "RPBE": -1.041, "r²SCAN+rVV10": -1.185}, {"member": "Ru", "note": "Its own record lists a doubt, and the adatom is only metastable on the surface.", "RPBE": -0.903, "r²SCAN+rVV10": -1.055}, {"member": "Rh", "note": "Its own record lists a doubt, and the adatom is only metastable on the surface.", "RPBE": -0.928, "r²SCAN+rVV10": -1.221}, {"member": "Pd", "RPBE": -0.63, "r²SCAN+rVV10": -0.932}, {"member": "Ag", "RPBE": -0.35, "r²SCAN+rVV10": -0.529}, {"member": "In", "RPBE": -0.39, "r²SCAN+rVV10": -0.708}, {"member": "Sn", "RPBE": -0.552, "r²SCAN+rVV10": -0.897}, {"member": "Sb", "RPBE": -0.664, "r²SCAN+rVV10": -0.911}, {"member": "Hf", "note": "Its own record lists a doubt, and the adatom is only metastable on the surface.", "RPBE": -0.875, "r²SCAN+rVV10": -1.037}, {"member": "Ta", "note": "Its own record lists a doubt, and the adatom is only metastable on the surface.", "RPBE": -1.152, "r²SCAN+rVV10": -1.317}, {"member": "Ir", "note": "Its own record lists a doubt, and the adatom is only metastable on the surface.", "RPBE": -1.104, "r²SCAN+rVV10": -1.384}, {"member": "Pt", "note": "Its own record lists a doubt, and the adatom is only metastable on the surface.", "RPBE": -0.854, "r²SCAN+rVV10": -1.234}, {"member": "Au", "RPBE": -0.434, "r²SCAN+rVV10": -0.662}, {"member": "Bi", "RPBE": -0.576, "r²SCAN+rVV10": -0.8}], "agreement": {"margin": 0.02, "r²SCAN+rVV10 against RPBE": {"on_each_member's_sign": {"agree": 25, "disagree": 0}, "on_each_pair's_order": {"agree": 252, "disagree": 30, "too_close_to_tell": 18}, "mean_difference": -0.201, "mean_absolute_difference_as_percent_of_the_mean_size": 28.9, "mean_absolute_difference_in_changes_between_members_as_percent_of_their_mean_size": 37.2}}}, {"quantity": "adsorption energy at the step's foot, in eV", "methods_and_checks": ["Plane-wave PAW in the DFT code. Sites and paths were searched on a learned potential that was corrected to each member's first method, and were converged in every semilocal one, while any hybrid's values are single points. The steps lie only four to six rows apart, and wider terraces weren't tried. That, the slab's thinness and its k-mesh can each move a small value by a large part of itself. An adsorption energy is from the clean slab and the free atom, and is negative where the atom binds. Against 26 measured adsorption energies of metal atoms, nearly all on metals, r²SCAN+rVV10's median error is 26% (0.53 eV; always guessing the measured median gives 15%), and it binds too strongly in 21. That misses our mark of 10%."], "members": [{"member": "Mg", "RPBE": -2.262, "r²SCAN+rVV10": -2.883}, {"member": "Al", "RPBE": -4.192, "r²SCAN+rVV10": -4.895}, {"member": "Ti", "RPBE": -5.539, "r²SCAN+rVV10": -5.561}, {"member": "Cr", "RPBE": -2.91, "r²SCAN+rVV10": -3.294}, {"member": "Mn", "RPBE": -3.411, "r²SCAN+rVV10": -3.998}, {"member": "Fe", "RPBE": -4.079, "r²SCAN+rVV10": -4.729}, {"member": "Co", "note": "Its own record lists a doubt, and the adatom is only metastable on the surface.", "RPBE": -3.761, "r²SCAN+rVV10": -4.376}, {"member": "Ni", "RPBE": -3.718, "r²SCAN+rVV10": -4.336}, {"member": "Cu", "RPBE": -2.996, "r²SCAN+rVV10": -3.935}, {"member": "Zn", "RPBE": -1.497, "r²SCAN+rVV10": -2.388}, {"member": "Zr", "RPBE": -6.664, "r²SCAN+rVV10": -6.953}, {"member": "Nb", "note": "Its own record lists a doubt, and the adatom is only metastable on the surface.", "RPBE": -6.05, "r²SCAN+rVV10": -6.239}, {"member": "Ru", "note": "Its own record lists a doubt, and the adatom is only metastable on the surface.", "RPBE": -4.794, "r²SCAN+rVV10": -5.538}, {"member": "Rh", "note": "Its own record lists a doubt, and the adatom is only metastable on the surface.", "RPBE": -4.491, "r²SCAN+rVV10": -5.258}, {"member": "Pd", "RPBE": -3.285, "r²SCAN+rVV10": -4.584}, {"member": "Ag", "RPBE": -2.275, "r²SCAN+rVV10": -3.248}, {"member": "In", "RPBE": -3.034, "r²SCAN+rVV10": -3.943}, {"member": "Sn", "RPBE": -4.198, "r²SCAN+rVV10": -5.084}, {"member": "Sb", "RPBE": -4.055, "r²SCAN+rVV10": -4.854}, {"member": "Hf", "note": "Its own record lists a doubt, and the adatom is only metastable on the surface.", "RPBE": -6.718, "r²SCAN+rVV10": -7.435}, {"member": "Ta", "note": "Its own record lists a doubt, and the adatom is only metastable on the surface.", "RPBE": -6.996, "r²SCAN+rVV10": -7.561}, {"member": "Ir", "note": "Its own record lists a doubt, and the adatom is only metastable on the surface.", "RPBE": -5.503, "r²SCAN+rVV10": -6.47}, {"member": "Pt", "note": "Its own record lists a doubt, and the adatom is only metastable on the surface.", "RPBE": -4.887, "r²SCAN+rVV10": -6.174}, {"member": "Au", "RPBE": -2.921, "r²SCAN+rVV10": -4.146}, {"member": "Bi", "RPBE": -3.659, "r²SCAN+rVV10": -4.351}], "agreement": {"margin": 0.02, "r²SCAN+rVV10 against RPBE": {"on_each_member's_sign": {"agree": 25, "disagree": 0}, "on_each_pair's_order": {"agree": 284, "disagree": 11, "too_close_to_tell": 5}, "mean_difference": -0.734, "mean_absolute_difference_as_percent_of_the_mean_size": 17.7, "mean_absolute_difference_in_changes_between_members_as_percent_of_their_mean_size": 20.9}}}]}